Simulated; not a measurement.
{"formula": "MnPd4Sb", "space_group": "C2/m", "property": "relaxed structure and formation energy", "method": {"name": "r²SCAN", "program": "dft", "known_error": "On magnetic metals in our tests, it missed measured formation enthalpies by 0.08 eV per atom and volumes by 2% on average. Its competing phases and elements may have used any of our builds. Put on one zero, their energies agreed within 0.13 meV per atom in nine of ten, but about one magnetic run in fifty ended in another state."}, "notes": ["A learned potential took the relaxation's first steps, and DFT finished it. No distortion of lower symmetry was looked for, except any that an order of spins or orbitals brings, so the crystal may be unstable against one.", "The values with spin–orbit coupling rest on a further run, with no atom moved and the spins started along c. All the others leave it out.", "The hull is built from a list of measured and predicted phases of these elements, in the same method. Most of those were relaxed by a learned potential and then loosely by DFT, which in a few left the potential's cell as it was.", "In our tests the cohesive energies of 22 transition metals missed by 0.4 eV per atom on average, and a compound carries its elements' errors in proportion.", "The states at the Fermi level are averaged over about 0.1 eV.", "A label such as Pd1 counts that element's sites, in the structure's order.", "The formation energy is relative to antiferromagnetic δ-Mn (lower in r²SCAN than its usual form), fcc Pd (ferromagnetic in r²SCAN, unlike the real metal; the moments lower that metal by about 10 meV per Pd atom) and rhombohedral Sb.", "Our list of phases has no other structure of this formula, so none was compared.", "r²SCAN can give a metal moments that are too large, or that the real one lacks, and can choose the wrong order."], "values": {"formation_energy_eV_per_atom": -0.427, "energy_above_hull_meV_per_atom": 48, "cohesive_energy_eV_per_atom": 4.12, "band_gap_eV": 0.0, "states_at_fermi_level_per_eV_per_atom": 0.38, "unenhanced_sommerfeld_coefficient_mJ_per_K2_per_mol_of_atoms": 0.89, "density_g_per_cm3": 10.5, "volume_Å3_per_atom": 15.88, "magnetic_order": "antiferromagnetic", "kind_of_order_is_decided_in_this_method": true, "net_moment_μB_per_formula_unit": 0.0, "formation_energy_with_spin_orbit_eV_per_atom": -0.42, "band_gap_with_spin_orbit_eV": 0.0, "states_at_fermi_level_with_spin_orbit_per_eV_per_atom": 0.38, "dimensions_of_bonding": 3, "is_polar": false, "nearest_neighbours_Å": {"Mn–Pd": 2.72, "Pd–Sb": 2.72}, "neighbours": {"Mn": "10 Pd (8 at 2.72 and 2 at 3.07 Å) and 2 Sb at 3.00 Å", "Pd1": "3 Mn (2 at 2.72 and 1 at 3.07 Å), 2 Sb at 2.73 Å and 7 Pd (4 at 2.83, 1 at 2.89 and 2 at 3.00 Å)", "Pd2": "3 Sb (2 at 2.72 and 1 at 3.08 Å), 2 Mn at 2.72 Å and 7 Pd at 2.83 to 3.00 Å", "Sb": "10 Pd (4 at 2.72, 4 at 2.73 and 2 at 3.08 Å) and 2 Mn at 3.00 Å"}, "lowest_mixture_of_other_formulas": [{"formula": "Pd8Sb3", "space_group": "R-3c", "share_of_atoms": 0.611, "formation_energy_eV_per_atom": -0.45, "structure_is_from": "the Materials Project"}, {"formula": "Mn7Pd9", "space_group": "I4/mmm", "share_of_atoms": 0.356, "formation_energy_eV_per_atom": -0.521, "structure_is_from": "the Materials Project"}, {"formula": "MnPd2", "space_group": "Pnma", "share_of_atoms": 0.033, "formation_energy_eV_per_atom": -0.454, "structure_is_from": "the Materials Project"}], "energy_above_that_mixture_meV_per_atom": 48}, "structure": {"cell": {"a": 4.619, "b": 9.034, "c": 4.623, "beta": 99.06}, "sites": [["Mn", "2a", 0, 0, 0], ["Pd", "4g", 0, 0.3402, 0], ["Pd", "4h", 0, 0.1586, 0.5], ["Sb", "2d", 0, 0.5, 0.5]], "relaxed_in": "r²SCAN", "before_relaxation": {"source": "a calculated one from the Alexandria database", "space_group": "C2/m", "cell": {"a": 4.689, "b": 8.992, "c": 4.691, "beta": 101.83}, "sites": [["Mn", "2a", 0, 0, 0], ["Pd", "4g", 0, 0.3387, 0], ["Pd", "4h", 0, 0.1593, 0.5], ["Sb", "2d", 0, 0.5, 0.5]]}}, "run_times": {"relaxation_and_ground_state": ["The learned potential PET-OMat, first guess at the structure, which DFT may not use (6 atoms): 10 s on 4 vCPUs (AMD EPYC).", "r²SCAN single point, 2 runs (6 atoms, spin-polarised): 12 s (96 k-points) and 26 s (525 k-points, light settings) on 4 vCPUs (AMD EPYC).", "r²SCAN single point, 13 runs (spin-polarised): from 9 s (6 atoms, 576 k-points, light settings) to 36 s (24 atoms, 160 k-points, light settings) on 16 vCPUs (AMD EPYC), summing to 3.6 min.", "r²SCAN relaxation, 2 runs (spin-polarised, 6 steps): 19 s (6 atoms, 432 k-points) and 51 s (12 atoms, 480 k-points) on 16 vCPUs (AMD EPYC).", "r²SCAN single point with band energies (12 atoms, 480 k-points, bands at 330 k-points, spin-polarised): 68 s on 16 vCPUs (AMD EPYC).", "r²SCAN single point with density of states (12 atoms, 147 k-points, 1,176-point k-mesh for the density of states, spin-polarised): 28 s on 16 vCPUs (AMD EPYC).", "r²SCAN+SOC single point with density of states (12 atoms, 147 k-points, 1,176-point k-mesh for the density of states): 2.2 min on 16 vCPUs (AMD EPYC).", "Together these used 2.4 vCPU-hours."]}}